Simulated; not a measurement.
{"formula": "CsPa2O6", "space_group": "Fd-3m", "property": "orbital make-up of the electronic states", "method": {"name": "r²SCAN, with Löwdin's projections of the states", "program": "our DFT code", "known_error": "In our tests on 61 crystals, our DFT code and VASP agreed within 0.05 eV on a centre and 1 point on a share nine times in ten, but another choice of orbitals often changes a share by 10 to 60% of itself, and typically moves a centre by 0.1 eV, or by 0.3 for an early metal's d and 0.7 for a metal's p."}, "notes": ["Our DFT code projects the states on free atoms' orbitals, made orthogonal by Löwdin's method, and our own script averages over energy, so counts and shares are approximate.", "A shell's centre is the mean energy of the middle 80% of its filled states, over all its element's atoms, and its marks are the means around their 10% and 90% points. Its count includes its share of the bonds, so a formally empty shell has one too.", "What a shell has below the lowest energy that is counted, as in the 2s bands of N, O and F, is left out, so its count can be short.", "Energies are from the Fermi level, and states are counted down to −12 eV, or −17 for Cs 5p. A shell may have gaps between its marks, so its centre is a mean and needn't be a level. Weight in a distant band can pull a mark far out, and the centre too.", "In reality the 5f states of Pa are much changed by spin–orbit coupling and by correlation, which are left out, so their figures are only a rough guide.", "Densities of states are of both spins, and are converged to about 5%, except beside narrow peaks and in dips. Those at the Fermi level are averaged over about 0.1 eV, so beside a steep edge they take in its tail.", "The empty d shell of Cs isn't projected on, though those of Ca, Sr and Ba are. So the other atoms' figures take in part of that weight, and can read up to about a fifth higher than they would beside one of those three.", "The rest of the states lies in shells that aren't named, such as most elements' outer s, or in no orbital, as between the atoms. Most metals' empty p shells aren't projected on, so their neighbours' counts and shares take in part of that weight.", "The d shell of Pa is wide enough to take in part of the neighbours' states, so its weight in the filled states and at the Fermi level can be too high.", "These states are calculated without spin–orbit coupling, which would split Cs 5p.", "The remaining notes are on the crystal's structure and ground state.", "Few compounds of Pa have been made, so a missing competing phase is likelier than usual.", "Without a U, r²SCAN can turn an insulating oxide or halide with moments into a metal.", "r²SCAN can give a metal moments that are too large, or that the real one lacks, and can choose the wrong order."], "caution": "The crystal's structure or ground state is in some doubt; see the notes after the results.", "values": {"filled_shells": {"Cs 5p": {"electrons_per_atom": 6.0, "centre_eV": -6.81, "lower_mark_eV": -6.9, "upper_mark_eV": -6.7}, "Pa 6d": {"electrons_per_atom": 1.6, "centre_eV": -2.72, "lower_mark_eV": -3.6, "upper_mark_eV": -1.5}, "Pa 5f": {"electrons_per_atom": 1.5, "centre_eV": -1.52, "lower_mark_eV": -2.6, "upper_mark_eV": -0.4}, "O 2p": {"electrons_per_atom": 4.6, "centre_eV": -1.74, "lower_mark_eV": -3.2, "upper_mark_eV": -0.4}}, "states_at_the_fermi_level_per_eV_per_atom": 0.58, "mean_states_per_eV_per_atom_in_ranges_from_the_fermi_level": {"−1.5 to 0 eV": 1.02, "−0.3 to 0 eV": 0.99, "0 to 0.3 eV": 0.36, "0 to 1.5 eV": 0.073}, "shares_at_the_fermi_level_percent": {"O 2p": 84, "Pa 5f": 8, "Pa 6d": 1, "the rest": 7}, "states_at_the_fermi_level_per_eV_per_atom_of_its_element": {"Pa 6d": 0.015, "Pa 5f": 0.22, "O 2p": 0.72}}, "structure": {"origin_choice": 2, "cell": {"a": 11.411}, "sites": [["Cs", "8a", 0.125, 0.125, 0.125], ["Pa", "16d", 0.5, 0.5, 0.5], ["O", "48f", 0.4339, 0.125, 0.125]], "relaxed_in": "r²SCAN", "starting_structure": "a calculated one from the Alexandria database"}, "ground_state": {"method": "r²SCAN", "program": "our DFT code", "energy_above_hull_meV_per_atom": 123, "magnetic_order": "ferromagnetic", "kind_of_order_is_decided_in_this_method": false}, "notes_on_the_results": {"notes": ["Within 1.5 eV of the Fermi level the density of states, per eV and atom and averaged over about 0.1 eV, is highest (1.19) at −0.25 eV. Within 1.5 eV of the Fermi level it is lowest (0.000) at the upper end of that range.", "The remaining notes are on the crystal's structure and ground state.", "The magnetic order is undecided, since the lowest states are too close to rank with confidence.", "The moments vanish in a run with spin–orbit coupling, so the magnetic order that is given may exist only without it."]}, "run_times": {"this_property": ["Our DFT code, r²SCAN single point with density of states (18 atoms, 6×6×6 k-mesh, 10×10×10 k-mesh for the density of states, spin-polarised): 79 s on 16 vCPUs (Intel Xeon)."]}}